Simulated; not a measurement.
{"formula": "SrRu4Sb12", "space_group": "Im-3", "property": "Mössbauer parameters", "of": {"nucleus": "121Sb"}, "method": {"name": "r²SCAN", "program": "dft", "known_error": "In our tests its isomer shifts missed 16 measured ones by 0.5 mm/s on average, and its quadrupole couplings missed 83 measured ones of various elements, three of them Sb's, by 10% in the median."}, "notes": ["The parameters are for atoms at rest. Velocities are for the γ ray of 37.13 keV. The coupling is eQVzz, for the ground level's tabulated quadrupole moment Q of −543 mb (Stone, IAEA, INDC(NDS)-0833, 2021).", "The isomer shift is against InSb, from the density at the nucleus by a straight line that is fitted to the measured shifts of 16 sites. In our tests that line put InSb itself at +0.47 mm/s, and not at zero. How well it ranks similar crystals hasn't been tested.", "Spin–orbit coupling is left out, which can move the gradients at and beside Sb. In our tests it moved some heavy elements' by next to nothing, and Bi's in Bi₂Se₃ by over half."], "values": {"sites": {"Sb": {"isomer_shift_mm_per_s": -0.33, "quadrupole_coupling_mm_per_s": 7.97, "Vzz_1e21_V_per_m2": -18.2, "asymmetry": 0.51, "Vzz_axis": "along ⟨100⟩"}}}, "structure": {"cell": {"a": 9.355}, "sites": [["Sr", "2a", 0, 0, 0], ["Ru", "8c", 0.25, 0.25, 0.25], ["Sb", "24g", 0, 0.1586, 0.3433]], "relaxed_in": "r²SCAN", "starting_structure": "a calculated one from the Materials Project"}, "ground_state": {"method": "r²SCAN", "program": "dft", "energy_above_hull_meV_per_atom": 0, "magnetic_order": "none"}, "notes_on_the_results": {"notes": ["By Löwdin's projections, Sb's valence shell holds 1.64 s and 3.24 p electrons, of which the p orbital along the axis of Vzz holds 1.17 electrons, and the two across it 1.04 each on average. These counts move charge from anions to cations, so they compare only between sites with like neighbours, and to about 0.03 electron. In our tests an imbalance of under 0.2 electron followed the gradient poorly. In a few test crystals an s electron was worth about −19 mm/s of shift, and a p electron +1."]}, "run_times": {"this_property": ["r²SCAN single point with electric field gradients (17 atoms, 8×8×8 k-mesh): 13 s on 16 vCPUs (AMD EPYC).", "r²SCAN single point with electric field gradients (17 atoms, 6×6×6 k-mesh): 21 s on 4 vCPUs (AMD EPYC).", "r²SCAN single point (17 atoms, 6×6×6 k-mesh): 37 s on 4 vCPUs (AMD EPYC).", "Together these used 7.3 vCPU-minutes."]}}